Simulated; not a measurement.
{"formula": "PdGeSeS2", "space_group": "C2/m", "property": "band gap", "method": {"name": "HSE06, without phonons or spin–orbit coupling, but for the values that name the coupling", "program": "dft", "known_error": "In our tests on nine compounds of Pd, Pt or Ir without moments, none an oxide, fluoride or chloride, HSE06 missed the measured gap by 0.3 eV on average, either way."}, "notes": ["HSE06's band edges were sought on its k-mesh, at points where the ground state's bands lie at or near their edges, and where its own levels pointed to a narrower gap. So a place that symmetry doesn't fix is usually taken from those bands, and is only rough.", "Coordinates of k are in the reciprocal axes of the conventional cell."], "structure": {"cell": {"a": 14.324, "b": 3.502, "c": 9.364, "beta": 107.33}, "sites": [["Pd", "4i", 0.1174, 0, 0.4823], ["Ge", "4i", 0.4152, 0, 0.1904], ["Se", "4i", 0.4118, 0, 0.7071], ["S", "4i", 0.1294, 0, 0.9646], ["S", "4i", 0.3251, 0, 0.3476]], "relaxed_in": "r²SCAN+rVV10", "starting_structure": "a calculated one from the Open Quantum Materials Database"}, "values": {"band_gap_eV": 2.04, "gap_type": "indirect", "valence_top_at": "zone-boundary point k = (0, 0, 0.5)", "conduction_bottom_at": "near k = (0.07, 0.23, 0.49)", "least_direct_gap_eV": 2.25, "least_direct_gap_at": "zone-boundary point k = (0, 0, 0.5)", "band_gap_with_spin_orbit_eV": 2.02}, "ground_state": {"method": "r²SCAN+rVV10", "program": "dft", "energy_above_hull_meV_per_atom": 2, "band_gap_eV": 1.24, "magnetic_order": "none"}, "notes_on_the_results": {"notes": ["The gap with spin–orbit coupling is HSE06's, less the 0.02 eV that the coupling takes from the gap in r²SCAN on this structure."]}, "run_times": {"this_property": ["HSE06 single point with band energies (10 atoms, 60 k-points, bands at 6 k-points): 33 s on 16 vCPUs (AMD EPYC).", "r²SCAN single point, 2 runs (10 atoms): 11 s (60 k-points) and 23 s (225 k-points) on 4 vCPUs (AMD EPYC).", "r²SCAN single point with band energies (10 atoms, 60 k-points, bands at 104 k-points): 9 s on 16 vCPUs (AMD EPYC).", "r²SCAN single point with band energies, 2 runs (10 atoms, 60 k-points): 13 s (bands at 26 k-points) and 16 s (bands at 32 k-points) on 4 vCPUs (AMD EPYC).", "r²SCAN+SOC single point with band energies (10 atoms, 60 k-points, with a search for the band edges over many further k-points): 15 s on 16 vCPUs (AMD EPYC).", "Together these used 19 vCPU-minutes.", "Of these, the runs added for a study of the band edges with spin–orbit coupling (methods run: r²SCAN, r²SCAN+SOC) used 11 vCPU-minutes.", "A calculation may also rest on runs that weren't added for it."]}}